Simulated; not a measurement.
{"formula": "Sr2YWO6", "space_group": "P2_1/c", "property": "refractive index and optical absorption", "method": {"name": "r²SCAN+U by independent particles, moved to HSE06's gap, without excitons, local fields, phonons or spin–orbit coupling", "program": "dft", "known_error": "We have no test on magnets, and in our tests on 54 other crystals with direct gaps over 1.2 eV, it missed the refractive index measured below the gap by 3% on average."}, "notes": ["In a magnet one shift for all transitions is crude, and those within an ion's own shell, which colour many such crystals, are missing. If p, d or f levels of W form a band edge, spin–orbit coupling mixes them, which can brighten a weak or forbidden transition, though not one that parity forbids.", "Spin–orbit coupling, which is left out, may change the gap and this spectrum.", "The onsets share the error of HSE06's gap. In our one test on a magnet of a 4d or 5d metal HSE06's gap was about 2 eV wider than the measured one, and in 44 magnetic insulators of 3d metals it missed by 0.7 eV on average.", "Coordinates of k are in the reciprocal axes of the conventional cell.", "The remaining notes are on the crystal's structure and ground state.", "The gap in r²SCAN+U may be too narrow, but a U on Mo or W can also open a gap in a crystal that is really a metal.", "The magnetic orders were compared without spin–orbit coupling, which is strong on W, and can change which is lowest.", "r²SCAN+U can choose the wrong magnetic order, or give one to a crystal that really has none.", "A U can give moments to a compound with one d electron that really has none, as it does the metal SrVO₃, and VO₂, whose ions really pair."], "caution": "Some of these results are doubtful; see the notes after them.", "values": {"refractive_index_at_long_wavelengths": 2.16, "electronic_permittivity": 4.65, "refractive_index_at_589_nm": 1.9, "refractive_index_at_589_nm_by_polarisation": {"perpendicular to the ab plane": 1.77, "along b": 1.95, "along a": 1.98}, "birefringence_at_long_wavelengths": 0.034, "birefringence_at_589_nm": 0.213, "abbe_number": null, "onset_of_direct_absorption_at_1_per_μm_eV": 1.62, "onset_above_band_gap_eV": 0.56, "onset_of_direct_absorption_at_10_per_μm_eV": 1.72, "direct_absorption_at_589_nm_per_μm": 0.3, "efficiency_of_an_ideal_solar_cell_0.5_μm_thick_by_direct_absorption_percent": 10.5}, "structure": {"cell": {"a": 5.788, "b": 5.833, "c": 10.154, "beta": 125.4}, "sites": [["Sr", "4e", 0.2477, 0.038, 0.7524], ["Y", "2a", 0, 0, 0], ["W", "2d", 0.5, 0, 0.5], ["O", "4e", 0.1936, 0.1875, 0.4654], ["O", "4e", 0.2646, 0.7192, 0.4583], ["O", "4e", 0.3391, 0.0189, 0.2639]], "relaxed_in": "r²SCAN+U (U = 3 eV on W)", "starting_structure": "a calculated one from the Alexandria database"}, "ground_state": {"method": "r²SCAN+U", "program": "dft", "energy_above_hull_meV_per_atom": 14, "magnetic_order": "ferromagnetic", "kind_of_order_is_decided_in_this_method": false}, "notes_on_the_results": {"notes": ["Every transition is moved down by 0.11 eV, which makes the least direct gap 1.19 eV, as in HSE06. The band gap in HSE06 is 1.06 eV, and without phonons nothing is absorbed between the two.", "The transition across r²SCAN+U's least direct gap, at a point near k = (0.01, 0, 0.4), is weak: its Kane energy 2|p|²/m is 0.02 eV, as a mean over polarisations. That is summed over the 2 transitions within about 0.03 eV of the lowest. The first transition at that point whose mean Kane energy is 1 eV or more lies 2.82 eV higher.", "Direct absorption that is under 1 per μm, but can still matter in a thick piece, begins at the least direct gap of 1.19 eV.", "The polarisations' onsets lie close together: their spread, from where one reaches 1 per μm to where all do, is 0.05 eV.", "Up to 8 eV, the mean ε₂, smoothed, has peaks of 2.7 at 1.8 eV and 4.4 at 5.0 eV.", "Light of 589 nm lies above the direct gap, so the index there is the real part of a complex one, which we haven't tested and which can change fast with the wavelength. The mean index rises by 0.4649 from 656 to 486 nm, for an Abbe number of 2.0, which doesn't count, since the crystal absorbs at or near those wavelengths.", "Sunlight (AM1.5G) offers 45.3 mA/cm² above the band gap of 1.06 eV, of which a film 500 nm thick on a mirror, with no reflection at its front, absorbs 15.4. With only the radiative loss of a perfect absorber with that gap, a film's efficiency would be 10.5%.", "HSE06 can hold up moments and open a false gap in a compound of a 4d or 5d metal that is really a metal, as many ruthenates and molybdates are.", "The remaining notes are on the crystal's structure and ground state.", "The lowest calculated mixture of competing phases rests on the fitted energy of W, with which that metal's compounds are usually off by 0.1 eV for each of its atoms, and seldom by over 0.3. Alloys and other metal-rich compounds of W are left out in r²SCAN+U, and one of them might lower the mixture.", "The magnetic order is undecided, since the lowest states are too close to rank with confidence.", "The gap depends on the order: in r²SCAN+U and on the same k-points, another state, with opposed spins and no net moment, has a gap that is 0.26 eV wider."]}, "run_times": {"this_property": ["HSE06 single point with band energies, 2 runs (20 atoms, 24 k-points, bands at 1 k-point, spin-polarised): 2.4 to 3.7 min each on 16 vCPUs.", "PBEsol+U single point, 2 runs (20 atoms, 8 k-points, spin-polarised): 13 to 15 s each on 4 vCPUs (Intel Xeon).", "PBEsol+U search for the lowest filling of the orbitals (20 atoms, 8 k-points, spin-polarised, light settings): 1.8 min on 4 vCPUs (Intel Xeon).", "r²SCAN+U single point with independent-particle optics, 2 runs (20 atoms, 192 k-points, spin-polarised): 2.0 min (1 k-point for the optics, 66 empty bands) and 33 min (101 empty bands) on 16 vCPUs.", "Together these used 11 vCPU-hours."]}}